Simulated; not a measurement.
{"formula": "Hg(PF6)Cl", "space_group": "C2", "property": "refractive index and optical absorption", "method": {"name": "r²SCAN+rVV10 by independent particles, moved to HSE06's gap, without excitons, local fields, phonons or spin–orbit coupling", "program": "dft", "known_error": "In our tests on 54 crystals with direct gaps over 1.2 eV, it missed the refractive index measured below the gap by 3% on average, while Abbe numbers were about a quarter too high, and absorption near the edge was often only half the measured."}, "notes": ["If p, d or f levels of Hg form a band edge, spin–orbit coupling mixes them, which can brighten a weak or forbidden transition, though not one that parity forbids, and can shrink the spread between polarisations.", "The onsets share the error of HSE06's gap. In our tests on 150 semiconductors to which it gave 1 to 4 eV, HSE06 missed the measured gap by 0.3 eV on average, and was up to about 1 eV too narrow in ionic ones.", "The remaining notes are on the crystal's structure and ground state.", "The gap of a halide in r²SCAN+rVV10 is typically 25 to 35% too narrow, by our tests."], "structure": {"cell": {"a": 7.534, "b": 7.757, "c": 4.512, "beta": 101.23}, "sites": [["Hg", "2a", 0, 0, 0], ["P", "2a", 0, 0.5623, 0], ["Cl", "2b", 0, 0.1084, 0.5], ["F", "4c", 0.1115, 0.7161, 0.2096], ["F", "4c", 0.1154, 0.4197, 0.2078], ["F", "4c", 0.1501, 0.567, 0.7887]], "relaxed_in": "r²SCAN+rVV10", "starting_structure": "a calculated one from the Alexandria database"}, "values": {"refractive_index_at_long_wavelengths": 1.66, "electronic_permittivity": 2.76, "refractive_index_at_589_nm": 1.7, "refractive_index_at_589_nm_by_polarisation": {"perpendicular to the bc plane": 1.54, "along b": 1.6, "along c": 1.93}, "birefringence_at_long_wavelengths": 0.335, "birefringence_at_589_nm": 0.393, "abbe_number": 24, "onset_of_direct_absorption_at_1_per_μm_eV": 3.93, "onset_above_band_gap_eV": 0.28, "onset_of_direct_absorption_at_10_per_μm_eV": 4.57, "direct_absorption_at_589_nm_per_μm": 0, "efficiency_of_an_ideal_solar_cell_0.5_μm_thick_by_direct_absorption_percent": 0.1}, "ground_state": {"method": "r²SCAN+rVV10", "program": "dft", "energy_above_hull_meV_per_atom": 0, "magnetic_order": "none"}, "notes_on_the_results": {"notes": ["Every transition is moved up by 1.05 eV, which makes the least direct gap 3.83 eV, as in HSE06. The band gap in HSE06 is 3.65 eV, and without phonons nothing is absorbed between the two.", "The transition across r²SCAN+rVV10's least direct gap, at Γ, is weak: its Kane energy 2|p|²/m is 0.31 eV, as a mean over polarisations. The first transition at that point whose mean Kane energy is 1 eV or more lies 0.72 eV higher.", "Some polarisation reaches 1 per μm at 3.84 eV, and at 4.34 eV all of them do, a spread of 0.50 eV. The first polarisation lies along b and the last at 30° from a, 90° apart.", "Up to 11 eV, the mean ε₂, smoothed by 0.1 eV, has peaks of 3.2 at 4.8 eV, 1.5 at 6.8 eV, 1.9 at 9.8 eV and 2.4 at 10.7 eV.", "The remaining notes are on the crystal's structure and ground state.", "The crystal's relaxation began in space group P1 with 9 atoms in the primitive cell, and ended within 0.03 Å of the higher symmetry of space group C2."]}, "run_times": {"this_property": ["HSE06 single point with band energies (9 atoms, 80 k-points, bands at 6 k-points): 40 s on 16 vCPUs (Intel Xeon).", "r²SCAN+rVV10 single point with independent-particle optics (9 atoms, 144 k-points, 36-point k-mesh for the optics, 66 bands, k·p interpolation between the k-points): 51 s on 4 vCPUs (Intel Xeon).", "r²SCAN+rVV10 single point with independent-particle optics (9 atoms, 144 k-points, 1 k-point for the optics, 15 empty bands): 41 s on 4 vCPUs (Intel Xeon).", "Together these used 17 vCPU-minutes."]}}